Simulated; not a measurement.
{"formula": "Li2Ba2SbP", "space_group": "P-6m2", "property": "refractive index and optical absorption", "method": {"name": "r²SCAN+rVV10 by independent particles, moved to HSE06's gap, without excitons, local fields, phonons or spin–orbit coupling", "program": "dft", "known_error": "In our tests on 54 crystals with direct gaps over 1.2 eV, it missed the refractive index measured below the gap by 3% on average, while Abbe numbers were about a quarter too high, and absorption near the edge was often only half the measured."}, "notes": ["If p, d or f levels of Sb form a band edge, spin–orbit coupling mixes them, which can brighten a weak or forbidden transition, though not one that parity forbids, and can shrink the spread between polarisations.", "The onsets share the error of HSE06's gap. In our tests on 150 semiconductors to which it gave 1 to 4 eV, HSE06 missed the measured gap by 0.3 eV on average, and was up to about 1 eV too narrow in ionic ones.", "The remaining notes are on the crystal's structure and ground state.", "Without spin–orbit coupling, a narrow gap in r²SCAN+rVV10 of a compound of Sb, Te, Hg or Tl can be too wide as well as too narrow.", "With spin–orbit coupling a gap in r²SCAN+rVV10 is usually too narrow, so it needn't be nearer the real one than the gap without."], "caution": "Some of these results are doubtful; see the notes after them.", "structure": {"cell": {"a": 4.709, "c": 8.895}, "sites": [["Li", "1a", 0, 0, 0], ["Li", "1d", "1/3", "2/3", 0.5], ["Ba", "2i", "2/3", "1/3", 0.2367], ["Sb", "1b", 0, 0, 0.5], ["P", "1c", "1/3", "2/3", 0]], "relaxed_in": "r²SCAN+rVV10", "starting_structure": "a calculated one from the Open Quantum Materials Database"}, "values": {"refractive_index_at_long_wavelengths": 2.84, "electronic_permittivity": 8.05, "refractive_index_at_589_nm": 3.8, "refractive_index_at_589_nm_by_polarisation": {"across c": 3.89, "along c": 3.61}, "birefringence_at_long_wavelengths": 0.175, "birefringence_at_589_nm": 0.28, "abbe_number": null, "onset_of_direct_absorption_at_1_per_μm_eV": 1.59, "onset_above_band_gap_eV": 0.26, "onset_of_direct_absorption_at_10_per_μm_eV": 2.09, "direct_absorption_at_589_nm_per_μm": 11, "efficiency_of_an_ideal_solar_cell_0.5_μm_thick_by_direct_absorption_percent": 24.2}, "ground_state": {"method": "r²SCAN+rVV10", "program": "dft", "energy_above_hull_meV_per_atom": 27, "magnetic_order": "none"}, "notes_on_the_results": {"notes": ["Every transition is moved up by 0.25 eV, which makes the least direct gap 1.41 eV, as in HSE06. The band gap in HSE06 is 1.33 eV, and without phonons nothing is absorbed between the two.", "The transition across r²SCAN+rVV10's least direct gap, at Γ, is forbidden or nearly so: its Kane energy 2|p|²/m is under 0.01 eV. The first transition at that point whose mean Kane energy is 1 eV or more lies 0.15 eV higher.", "Some polarisation reaches 1 per μm at 1.55 eV, and at 2.00 eV all of them do, a spread of 0.45 eV. By axis, it is first reached at 2.00 eV across c and 1.55 eV along c.", "Up to 8 eV, the mean ε₂, smoothed by 0.1 eV, has peaks of 11 at 2.9 eV, 8.5 at 4.6 eV and 8.3 at 5.7 eV.", "Light of 589 nm lies above the direct gap, so the index there is the real part of a complex one, which we haven't tested and which can change fast with the wavelength. The mean index rises by 0.1793 from 656 to 486 nm, for an Abbe number of 15.6, which doesn't count, since the crystal absorbs at or near those wavelengths.", "Sunlight (AM1.5G) offers 35.2 mA/cm² above the band gap of 1.33 eV, of which a film 500 nm thick on a mirror, with no reflection at its front, absorbs 25.6 by direct transitions. With only the radiative loss of a perfect absorber with that gap, a film's efficiency would be 24.2%.", "Spin–orbit coupling, which is left out, narrows the least direct gap by 0.18 eV, and may move the onsets by as much."]}, "run_times": {"this_property": ["HSE06 single point with band energies (6 atoms, 108 k-points, bands at 2 k-points): 16 s on 16 vCPUs (Intel Xeon).", "r²SCAN+rVV10 single point with independent-particle optics (6 atoms, 144 k-points, 64 bands, k·p interpolation between the k-points): 44 s on 4 vCPUs (Intel Xeon).", "r²SCAN+rVV10 single point with independent-particle optics (6 atoms, 144 k-points, 1 k-point for the optics, 21 empty bands): 23 s on 4 vCPUs (Intel Xeon).", "Together these used 8.7 vCPU-minutes."]}}